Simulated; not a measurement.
{"formula": "Tl2HfI2Cl4", "space_group": "C2/m", "property": "spin–orbit splittings at the band edges", "method": {"name": "r²SCAN with spin–orbit coupling", "program": "dft", "known_error": "In our tests on 11 semiconductors with no atom heavier than tellurium, r²SCAN's split-off energies were typically 5% under the measured ones (in Carrier and Wei, arXiv:cond-mat/0403409), while its gaps are usually too narrow, and its spin splittings have had only one test against measurement (Sakano et al., arXiv:1205.3005)."}, "notes": ["The bands, and so the gap, were made self-consistent with spin–orbit coupling, with no atom moved.", "The crystal has an inversion, which with time reversal keeps every level twofold, so no band's spins are split.", "Coordinates of k are in the reciprocal axes of the conventional cell.", "The remaining notes are on the crystal's structure and ground state.", "The gap of a halide in r²SCAN+rVV10 is typically 25 to 35% too narrow, by our tests.", "With spin–orbit coupling a gap in r²SCAN+rVV10 is usually too narrow, so it needn't be nearer the real one than the gap without."], "values": {"r²SCAN_gap_without_the_coupling_eV": 3.15, "r²SCAN_gap_with_the_coupling_eV": 2.94, "valence_top_at": "zone-boundary point k = (1, 0, −0.5)", "conduction_bottom_at": "Γ", "valence_spin_splitting_meV": 0, "valence_spin_splitting_coefficient_α_eV_Å": 0, "conduction_spin_splitting_meV": 0, "conduction_spin_splitting_coefficient_α_eV_Å": 0}, "structure": {"cell": {"a": 13.267, "b": 7.083, "c": 7.212, "beta": 123.44}, "sites": [["Tl", "4i", 0.249, 0, 0.8022], ["Hf", "2a", 0, 0, 0], ["I", "4i", 0.2562, 0, 0.3213], ["Cl", "8j", 0.0267, 0.2418, 0.7908]], "relaxed_in": "r²SCAN+rVV10", "starting_structure": "a calculated one from the Alexandria database"}, "ground_state": {"method": "r²SCAN+rVV10", "program": "dft", "energy_above_hull_meV_per_atom": 9, "magnetic_order": "none"}, "notes_on_the_results": {"notes": ["Without the coupling, neither edge is a threefold level that lies clear of the other bands, so no split-off energy is given."]}, "run_times": {"this_property": ["r²SCAN single point, 2 runs (9 atoms): 8 s (32 k-points) and 18 s (135 k-points) on 4 vCPUs (Intel Xeon).", "r²SCAN single point with band energies (9 atoms, 32 k-points, bands at 89 k-points): 12 s on 16 vCPUs (Intel Xeon).", "r²SCAN single point with band energies, 2 runs (9 atoms, 32 k-points): 10 s (bands at 34 k-points) and 23 s (bands at 63 k-points) on 4 vCPUs (Intel Xeon).", "r²SCAN+SOC single point with band energies (9 atoms, 32 k-points, with a search for the band edges over many further k-points): 15 s on 16 vCPUs (Intel Xeon).", "Together these used 11 vCPU-minutes."]}}